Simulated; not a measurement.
{"formula": "Ag3SbTe3", "space_group": "R-3", "property": "Bader charges", "method": {"name": "r²SCAN+rVV10, with Bader's analysis of the density", "program": "our DFT code", "known_error": "In our tests on over 100 crystals, our DFT code's and VASP's mean charges of an element differed by 0.01 e in the median, and by about 0.3 e at most, in perchlorates, where our DFT code's match a calculation with all the electrons."}, "notes": ["A Bader charge is not an oxidation state: in a salt it's usually smaller, and in an alloy it also counts how the atoms share the space.", "Our own script averages the atoms' charges, and gives any maximum of the density on a bond between two like atoms of a non-metal or metalloid to those atoms.", "The values leave out spin–orbit coupling.", "The remaining notes are on the crystal's structure and ground state.", "r²SCAN+rVV10 puts Cu's and Ag's filled d levels too high, so such a compound's gap is typically 0.6 to 1.1 eV too narrow, and can close."], "structure": {"cell": {"a": 7.657, "c": 22.46}, "sites": [["Ag", "18f", 0.0087, 0.3643, 0.3655], ["Sb", "6c", 0, 0, 0.1686], ["Te", "18f", 0.0008, 0.68, 0.4273]], "relaxed_in": "r²SCAN+rVV10", "starting_structure": "a calculated one from the Alexandria database"}, "values": {"mean_charges_e": {"Ag": 0.15, "Sb": 0.66, "Te": -0.36}, "mean_basin_volumes_Å3": {"Ag": 21.4, "Sb": 24.7, "Te": 33.7}}, "ground_state": {"method": "r²SCAN+rVV10", "program": "our DFT code", "energy_above_hull_meV_per_atom": 36, "magnetic_order": "none"}, "run_times": {"this_property": ["Our DFT code, r²SCAN+rVV10 single point with Bader charges (14 atoms, 100 k-points): 11 s on 16 vCPUs (AMD EPYC)."]}}